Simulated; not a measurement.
{"formula": "Zr6CoGa2", "space_group": "P-62m", "property": "surface energy and work function", "of": {"face": "(0 0 0 1)", "terminations": ["Zr3Co, with Zr3Ga2 at 1.68 Å beneath it as cut", "Zr3Ga2, with Zr3Co at 1.68 Å beneath it as cut"]}, "method": {"name": "r²SCAN on a slab", "program": "dft", "known_error": "In our r²SCAN tests on four faces of Fe and Ni, work functions were 0.25 to 1.0 eV too low, and Fe's mean surface energy matched measurement; other magnets' are untested."}, "notes": ["The slab was started in the crystal's magnetic order, and no other was tried at the face.", "The surface stress is rough: in our test on one face of a metal, it went from 0.8 to 1.9 N/m with the mesh and the thickness.", "The cut breaks 28.3 Zr–Zr (3.20 to 3.36 Å), 11.3 Zr–Ga (2.91 Å) and 5.7 Zr–Co (2.57 Å) bonds per nm², for the two new faces together.", "The slab's two sides differ, so its energy and stress are their means, and any pair of numbers is in the order of the terminations.", "The slab is bare and stoichiometric. A learned potential (PET-OMat) chose its cut and starting positions, from which r²SCAN relaxed it, with its middle held. A reconstruction may have been missed, and no other thickness was tried.", "The remaining notes are on the crystal's structure and ground state.", "r²SCAN puts the magnetic metals Cr, Fe and Co too low in energy beside many of their compounds, so one that has been made can seem unstable, most of all where that element is among its competing phases."], "caution": "The crystal's structure or ground state is in some doubt; see the notes after the results.", "values": {"mean_surface_energy_J_per_m2": 1.8, "work_function_eV": [3.33, 3.32], "mean_tensile_surface_stress_averaged_over_directions_N_per_m": 2.0, "outer_atoms_move_out_from_slab_middle_A": [{"Zr": -0.16, "Co": -0.07}, {"Zr": -0.08, "Ga": -0.19}]}, "structure": {"cell": {"a": 7.83, "c": 3.362}, "sites": [["Zr", "3f", 0.4049, 0, 0], ["Zr", "3g", 0.7523, 0, 0.5], ["Co", "1a", 0, 0, 0], ["Ga", "2d", "1/3", "2/3", 0.5]], "relaxed_in": "r²SCAN", "starting_structure": "a calculated one from the Materials Project", "slab": {"atoms": 36, "thickness_A": 13.4, "surface_cell": {"a": 7.83, "b": 7.83, "gamma": 120.0}}}, "ground_state": {"method": "r²SCAN", "program": "dft", "energy_above_hull_meV_per_atom": 11, "magnetic_order": "ferromagnetic", "kind_of_order_is_decided_in_this_method": false}, "notes_on_the_results": {"notes": ["The remaining notes are on the crystal's structure and ground state.", "The magnetic order is undecided, since the lowest states are too close to rank with confidence. DFT often gives a metal weak moments that the real one lacks, so this one's may not be real."]}, "run_times": {"this_property": ["The learned potential PET-OMat, first guess at the structure, which DFT may not use (9 atoms): 8 s on 4 vCPUs (AMD EPYC).", "The learned potential PET-OMat, screening and relaxations of candidate slabs, 3 runs (at most 96 atoms): from 27 s (1 face) to 2.5 min (8 faces) on 16 vCPUs, summing to 3.6 min.", "r²SCAN relaxation in a fixed cell, 3 runs (spin-polarised, cell with vacuum): from 95 s (18 atoms, 55 k-points, 5 steps) to 3.1 min (36 atoms, 25 k-points, 6 steps) on 16 vCPUs (AMD EPYC), summing to 6.6 min.", "r²SCAN single point, 6 runs (spin-polarised): from 40 s (9 atoms, 980 k-points) to 3.4 min (27 atoms, 68 k-points, cell with vacuum) on 16 vCPUs (AMD EPYC), summing to 14 min.", "Together these used 6.3 vCPU-hours.", "These runs were for 3 cuts of its faces together."]}}